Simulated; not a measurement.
{"formula": "LaRhTeO6", "space_group": "P-31c", "property": "electronic permittivity and Born charges", "method": {"name": "HSE06 perturbation theory, with the ions held, on the structure from r²SCAN", "program": "dft", "known_error": "In our tests of HSE06 on 19 crystals without moments, the electronic permittivity was typically 2% from the measured one, and at worst 35% too low."}, "notes": ["The indices and the reflectance, at normal incidence, hold well below the gap and above the vibrations, and the polarisability is by Clausius and Mossotti's relation. A single permittivity is a mean over directions, and the single index and the reflectance follow from the mean electronic permittivity. The principal indices are listed lowest first, and the birefringence is their spread.", "Tensors have x along a and y in the plane of a and b, and a Born tensor is that of the atom at its site's listed position, with a row for each direction of the field.", "The structure's stability wasn't tested in HSE06.", "The values leave out spin–orbit coupling.", "The remaining notes are on the crystal's structure and ground state.", "In our tests on compounds of Rh, Ir, Pd, Pt or Au with oxygen or a halogen, the gap in r²SCAN was typically 30 to 50% narrower than HSE06's, which may itself be too wide."], "values": {"electronic_permittivity": 4.17, "refractive_index": 2.04, "principal_refractive_indices": [1.9, 2.11, 2.11], "birefringence": 0.21, "reflectance_below_the_gap": 0.117, "electronic_polarisability_Å3_per_formula_unit": 15.1, "electronic_permittivity_tensor": [[4.45, 0, 0], [0, 4.45, 0], [0, 0, 3.61]], "born_charges_e": [{"site": "La", "mean": 4.62, "tensor": [[4.18, 0.02, 0], [-0.02, 4.18, 0], [0, 0, 5.5]]}, {"site": "Rh", "mean": 2.26, "tensor": [[2.69, 0, 0], [0, 2.69, 0], [0, 0, 1.42]]}, {"site": "Te", "mean": 5.06, "tensor": [[5.8, 0, 0], [0, 5.8, 0], [0, 0, 3.58]]}, {"site": "O", "mean": -1.99, "tensor": [[-2.34, -0.25, 0.5], [-0.05, -1.88, -0.64], [0.46, -0.75, -1.75]]}]}, "structure": {"cell": {"a": 5.238, "c": 10.396}, "sites": [["La", "2b", 0, 0, 0], ["Rh", "2c", "1/3", "2/3", 0.25], ["Te", "2d", "2/3", "1/3", 0.25], ["O", "12i", 0.0135, 0.3723, 0.6457]], "relaxed_in": "r²SCAN", "starting_structure": "a calculated one from the Alexandria database"}, "ground_state": {"method": "r²SCAN", "program": "dft", "energy_above_hull_meV_per_atom": 0, "magnetic_order": "none"}, "run_times": {"this_property": ["HSE06 single point (18 atoms, 32 k-points): 17 s on 16 vCPUs (AMD EPYC).", "HSE06 DFPT permittivity and Born charges with their ground state (18 atoms, 32 k-points, further k-points of its own for the field's response): 69 s on 16 vCPUs (AMD EPYC).", "Together these used 23 vCPU-minutes."]}}